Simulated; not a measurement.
{"formula": "ScCu2Ge2", "space_group": "P4/nmm", "property": "plasma frequency and Fermi velocity", "method": {"name": "r²SCAN", "program": "The DFT code and BoltzTraP2 26.3.1", "known_error": "In our tests on 28 metals, its plasma frequencies missed the measured ones by 13% in the median and were mostly too high, most of all in the magnets Fe and FeSn, at 1.7 and 2.6 times the measured."}, "notes": ["BoltzTraP2 interpolated the bands from 5625 irreducible k-points. The sums over the Fermi surface are at 300 K, without spin–orbit coupling. The plasma frequency is Drude's, unscreened. All electrons are taken to have one mean free path λ, which isn't calculated. Correlations that make electrons heavier are left out."], "caution": "The crystal's structure or ground state is in some doubt; see the notes after the results.", "structure": {"origin_choice": 2, "cell": {"a": 3.869, "c": 10.541}, "sites": [["Sc", "2c", 0.25, 0.25, 0.2302], ["Cu", "2a", 0.75, 0.25, 0], ["Cu", "2c", 0.25, 0.25, 0.6428], ["Ge", "2b", 0.75, 0.25, 0.5], ["Ge", "2c", 0.25, 0.25, 0.8613]], "relaxed_in": "r²SCAN", "starting_structure": "a calculated one from the Alexandria database"}, "values": {"plasma_frequency_eV": 4.19, "rms_fermi_velocity_1e5_m_per_s": 5.91, "resistivity_times_mean_free_path_1e-16_ohm_m2": 17.9, "lowest_plasma_frequency_eV": 2.34, "highest_plasma_frequency_eV": 4.86, "resistivity_times_mean_free_path_along_best_axis_1e-16_ohm_m2": 13.7, "resistivity_times_mean_free_path_along_worst_axis_1e-16_ohm_m2": 46.8}, "ground_state": {"method": "r²SCAN", "program": "dft", "energy_above_hull_meV_per_atom": 92, "magnetic_order": "none"}, "notes_on_the_results": {"notes": ["The plasma frequency is 4.86 eV in the ab plane and 2.34 along c, with a root mean square of 4.19. On their own k-mesh, these sums have 0.30 states per eV and atom at the Fermi level.", "The resistivity times λ is 13.7 × 10⁻¹⁶ Ω m² in the ab plane and 46.8 along c, with a harmonic mean of 17.9.", "The remaining notes are on the crystal's structure and ground state.", "Another structure of this formula, one built by analogy with a form of ScCu₂Si₂, in space group I4/mmm, lies 49 meV per atom below the crystal."]}, "run_times": {"this_property": ["r²SCAN single point with band energies (10 atoms, 294 k-points, bands at 56 k-points): 14 s on 4 vCPUs (Intel Xeon).", "r²SCAN single point with band energies, 15 runs (10 atoms, 294 k-points): from 9 s (bands at 315 k-points) to 44 s (bands at 1,125 k-points) on 16 vCPUs, summing to 6.0 min.", "BoltzTraP2, band interpolation and Boltzmann transport, 5 runs (10 atoms, 4 bands): from 4 s (140 irreducible k-points) to 45 s (2,115 irreducible k-points) on 4 vCPUs (AMD EPYC), summing to 71 s.", "BoltzTraP2, band interpolation and Boltzmann transport (10 atoms, 4 bands, 5,625 irreducible k-points): 2.3 min on 32 vCPUs (Intel Xeon).", "Together these used 2.9 vCPU-hours."]}}